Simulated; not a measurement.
{"formula": "LaY4Al", "space_group": "P4/mmm", "property": "magnetic ground state among collinear orders", "method": {"name": "r²SCAN", "program": "dft", "known_error": "On metals with no moment on V to Ni or in an f shell in our tests, it told rightly whether a magnet has a net moment or is an antiferromagnet in 4 of 7, gave moments to 7 of 18 that have no magnetic order, and made weak magnets' moments several times too large. Its competing phases and elements may have used any of our builds. Put on one zero, their energies agreed within 0.13 meV per atom in nine of ten, but about one magnetic run in fifty ended in another state."}, "notes": ["The moments are spins alone, and a site's is that within a sphere whose radius is about 0.4 of its atom's shortest bond.", "A label such as Y1 counts that element's sites, in the structure's order.", "r²SCAN can give a metal moments that are too large, or that the real one lacks, and can choose the wrong order."], "caution": "Some of these results are doubtful; see the notes after them.", "structure": {"cell": {"a": 3.635, "c": 14.117}, "sites": [["La", "1a", 0, 0, 0], ["Y", "2g", 0, 0, 0.3709], ["Y", "2h", 0.5, 0.5, 0.1894], ["Al", "1d", 0.5, 0.5, 0.5]], "relaxed_in": "r²SCAN", "starting_structure": "a calculated one from the Alexandria database"}, "values": {"magnetic_order": "antiferromagnetic", "kind_of_order_is_decided_in_this_method": true, "net_moment_μB_per_formula_unit": 0.0, "site_moments_μB": {"Y1": [0.1, -0.1], "Y2": [0.04, -0.04]}, "list_of_orders": [{"order": "the ground state's order (spins opposed in all of the Y1–Y1 pairs at 3.61 Å and half at 3.65 Å)", "energy_meV_per_magnetic_atom": -69}, {"order": "spins opposed in half of the Y1–Y2 pairs at 3.59 Å, all of the Y1–Y1 pairs at 3.61 Å, half at 3.65 Å and half of the Y1–Y2 pairs at 6.63 Å", "energy_meV_per_magnetic_atom": -43}, {"order": "another order", "energy_meV_per_magnetic_atom": -34}, {"order": "parallel spins (0.2 μB on Y)", "energy_meV_per_magnetic_atom": 0}]}, "ground_state": {"method": "r²SCAN", "program": "dft", "energy_above_hull_meV_per_atom": 34}, "notes_on_the_results": {"notes": ["By their coarse meshes of k-points, the list's energies can be several meV off.", "Spins are opposed in 3/5 of the Y1–Y1 pairs at 3.64 Å and in 3/4 at 5.14 Å. The spins form (102) layers 1.7 Å apart, two up and two down.", "This is the lowest state found from 19 collinear starts. The list's distances and energies, per magnetic atom, are from rougher runs with fewer k-points, on the structure relaxed from parallel spins. With the two compared states relaxed and with the full k-points, this state lies 36 meV per magnetic atom below parallel spins. The list leaves out further states, from −32 up. The atoms that count as magnetic here are half of the Y."]}}